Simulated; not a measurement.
{"formula": "NdBO3", "space_group": "Pnma", "property": "large polarons", "method": {"name": "r²SCAN, by Fröhlich's model and Feynman's solution of it, from the band masses, the Born charges and the vibrations at Γ", "program": "our DFT code", "known_error": "In our tests on six simple semiconductors and halides, the electrons' coupling lay within 20% of the value that follows from measurements in five (listed by Devreese, arXiv:cond-mat/0004497) and was half of it in CuCl (whose measured phonon we took from memory), and holes, edges of d or f bands and compounds of Pb, Bi or Po weren't tested; none of those tests used our PAW files with 4f in the core."}, "notes": ["With 4f held in the core, the band edges are those of the other electrons, and the real crystal may have a 4f level between them.", "Masses are in electron masses, at the polar phonons' energy from each band edge, and α is the Fröhlich coupling. The model leaves out short-range forces, which can trap a carrier whatever its α.", "Here k is in the reciprocal vectors of the cell that is given.", "The remaining notes are on the crystal's structure and ground state.", "Nd is calculated as trivalent, with its 4f electrons held in the core, so their moment and levels are left out. Its PAW file is pslibrary's, regenerated with an added f projector that was set by agreement with VASP.", "The gap in r²SCAN is usually too narrow, but the 4f levels that are left out, above all Pr's and Tb's, can really lie inside a wide gap, and make the real one narrower still."], "values": {"electron_frohlich_coupling": 4.59, "electron_polaron_binding_meV": 281, "electron_polaron_mass_m_e": 7.0, "hole_frohlich_coupling": 4.3, "hole_polaron_binding_meV": 255, "hole_polaron_mass_m_e": null, "mean_longitudinal_polar_phonon_meV": 57}, "structure": {"cell": {"a": 5.744, "b": 5.048, "c": 8.1}, "sites": [["Nd", "4c", 0.2422, 0.25, 0.0848], ["B", "4c", 0.0832, 0.25, 0.7377], ["O", "4c", 0.099, 0.25, 0.5696], ["O", "8d", 0.0876, 0.0157, 0.8235]], "relaxed_in": "r²SCAN", "starting_structure": "a measured one from the Crystallography Open Database"}, "ground_state": {"method": "r²SCAN", "program": "our DFT code", "energy_above_hull_meV_per_atom": 0, "magnetic_order_without_4f_moments": "none"}, "notes_on_the_results": {"notes": ["ε∞ is 3.56 and ε₀ is 13.5, and 1/ε∞ − 1/ε₀, as a mean over directions, is 0.207. The longitudinal polar modes that screen most lie between 43 and 171 meV. One mean stands for them only roughly.", "Electrons, at a point near k = (0.3, 0, 0): the conductivity mass is 1.8, and α uses ⟨√m⟩² = 1.9. Summed over the polar modes, α is 4.59, and with a mean phonon of 57 meV the length √(ħ/2mω) is 5.9 Å. The polaron is bound by 281 meV, and its mass is 7.0. With the band's anisotropy, the coupling adds to the polaron's mass, to first order, as α = 5.44 would in a round band. By direction and band, the masses run from about 0.89 to 5.0 or more, so one mass stands for them only roughly. So heavy a carrier, with so short a length, may really be a small polaron, which this model doesn't describe. The band is no ellipsoid, and by a rough estimate its warping could change the polaron's mass by a tenth to a fifth.", "Holes, at a point near k = (0.3, 0, 0): the conductivity mass is 1.3, and α uses ⟨√m⟩² = 1.6. Summed over the polar modes, α is 4.30, and with a mean phonon of 56 meV the length √(ħ/2mω) is 6.5 Å. The polaron is bound by 255 meV, and its mass is 5.6. With the band's anisotropy, the coupling adds to the polaron's mass, to first order, as α = 5.69 would in a round band. By direction and band, the masses run from about 0.76 to 21 or more, so one mass stands for them only roughly. The polaron's mass counts as no value, since at so strong a coupling it rises steeply with any error in α, and the carrier may trap itself. The conductivity mass and the polaron's mass are unsure, since they depend on how the band is interpolated and averaged between the calculated directions.", "Each band within 0.12 eV of an edge is calculated out to 0.4 Å⁻¹ from it, and interpolated smoothly between the calculated directions. The conductivity mass is from the carriers' mean squared speed in those bands, by Boltzmann's weights. Their kT is set to two fifths of the phonons' energy, so that a parabolic band's current would be carried at that energy.", "For the coupling and the range of masses, a band is taken as a parabola in each direction, which understates α and the polaron's mass where it flattens further out. Where it doesn't reach the phonons' energy, the parabola is fitted where it comes nearest to that, and is rough. In the coupling, a split-off band counts by its Boltzmann factor at 300 K, or is left out if it's over 0.04 eV away and flat in some direction. A polaron's mass is the conductivity mass times the factor that Feynman's whole solution gives for the ellipsoid that best fits its band."]}, "run_times": {"this_property": ["Our DFT code, r²SCAN DFPT Γ-point phonons, permittivity and Born charges with their ground state (20 atoms, 36 k-points, 144-point k-mesh for the field's response in a reduced basis): 4.3 min on 16 vCPUs (Intel Xeon).", "Our DFT code, r²SCAN single point with band energies (20 atoms, 36 k-points, bands at 98 k-points): 12 s on 16 vCPUs (Intel Xeon).", "Together these used 73 vCPU-minutes."]}}